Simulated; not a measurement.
{"material": "A free film of non-polar orthorhombic (Pbcn) ZrO2 with (100) faces, 6 layers of cations thick, at its crystal's own lattice, bare", "series": ["A free film of ZrO2, about 1.5 nm thick, at its crystal's own lattice, bare. What changes is the phase and its face.", "A free film of ZrO2 with faces that come from the fluorite cube's {100}, 6 layers of cations thick, at its crystal's own lattice, bare. What changes is the phase and its face.", "A free film of a compound in the phase non-polar orthorhombic (Pbcn) with (100) faces, 6 layers of cations thick, at its crystal's own lattice, bare. What changes is the compound.", "A free film of non-polar orthorhombic (Pbcn) ZrO2 with (100) faces, at its crystal's own lattice, bare. What changes is the thickness.", "A free film of non-polar orthorhombic (Pbcn) ZrO2 with (100) faces, 6 layers of cations thick, bare. What changes is the strain.", "A free film of non-polar orthorhombic (Pbcn) ZrO2 with (100) faces, 6 layers of cations thick, at its crystal's own lattice, with both faces ended alike. What changes is the ending."], "method": "Plane-wave PAW DFT in VASP 6.6.1, with static nuclei and a 600 eV cutoff, on a neutral periodic film of Zr12O24 with 14 Å of vacuum and a dipole correction. It was cut from the crystal's r²SCAN+rVV10 structure (indexed on a cell of 5.029, 5.615 and 5.183 Å at 90.0°, 90.0° and 90.0°), with a face of 5.183 × 5.615 Å at 90.0°. Energies are on a 2×2 k-mesh that is shifted off Γ. Levels are on a 2×2 one with Γ, which can miss a band's edge, and so are HSE06's energies, as differences from r²SCAN+rVV10's. One-shot HSE06 is HSE06's energy and levels on r²SCAN+rVV10's orbitals, without self-consistency. There is no vibrational energy, substrate or electrode. The learned potential PET-MAD, with an electrostatic term of ours, relaxed 159 arrangements of a face on 1 cut between the layers of cations, with the inside held, and then 54 whole films. It also relaxed 13 starts made from the forms that like films take at another thickness or strain, in a smaller cell or in a like compound. This film comes from such a start. With steps from PET-MAD, r²SCAN+rVV10 relaxed 6 structures, and this is the lowest that keeps the phase. The others ended +0.02, -0.57, -2.00, -2.12 and -2.15 eV from it. No larger cell was searched, and no other phase unless this film or a like one fell into it. Every atom was free, with no symmetry. The other functionals' values are single points on that structure and on its crystal's. By our own marks, a film keeps its phase if at most a twentieth of its middle layers' bonds break, as few are new, and as vectors they lie within 0.35 Å of the crystal's on average. A bond that moves by over 1.2 Å counts as broken.", "known_errors": ["r²SCAN+rVV10's bare surface energies, as means over Wulff shapes, against 17 measured on oxides, nearly all by calorimetry on powders: 28% off on average (our mark is 25%), and 7 are too large in size; the changes between them are 79% off (mark 50%), and 37 of 49 go the right way. This missed our marks. The measurements disagree too: monoclinic ZrO2 has 3.45 J/m² by its heat of solution (Radha et al., 2009), and 1.93 by that of adsorbing water (Drazin and Castro, 2015).", "r²SCAN+rVV10's shifts of the outer atoms, against 18 from diffraction on TiO2, Al2O3, MgO and ZnO: 64% off on average (our mark is 40%), and 12 are too large in size; 16 of 18 have the right sign. This missed our marks.", "The crystals' ionisation energies in HSE06, one-shot or self-consistent, against 9 from photoemission on oxides and GaN: 7% off on average (our mark is 10%), and 3 are too large in size; the changes between them are 71% off (mark 50%), and 24 of 27 go the right way. This missed our marks.", "A search with twice the effort, from another seed, found a lower form, by over 0.02 J/m², in 0 of 40 bare films that keep their phase. The largest gain was 0.00 J/m², or 0% of their mean surface energy.", "The records give the forms so found, but a film with no such start may have missed as much.", "In PBEsol, Quantum ESPRESSO's energies for each area differ from VASP's by 1.1% on average, in 82 of our bare films.", "On average over the 319 of our bare ZrO2 films that had both, one-shot HSE06 differs from self-consistent HSE06 by 0.2% in the energy for each area, +0.05 eV (+0.6%) in the ionisation energy and +0.12 eV (+2.4%) in the gap."], "doubts": ["Some of these results are doubtful; see the notes after them."], "thickness_at_the_crystal's_density_nm": 1.51, "r²SCAN+rVV10_phase": "Of the 36 bonds that its middle has as cut, it has broken 0, and it has made 1 new. As vectors they lie 0.25 Å from the crystal's. The coordination there is 5.7. So it keeps its phase. It is only metastable, as another film that was found lies 2.15 eV a cell (179 meV per cation) lower in r²SCAN+rVV10, at the same lattice. Of the 36 bonds that that one's middle has as cut, it has broken 4, and it has made 8 new. As vectors they lie 0.72 Å from the crystal's. The coordination there is 6.4. So it has left its phase, as it was cut. Of the compound's crystals that we calculated, each turned and strained to fit, the nearest to its middle is monoclinic (P2₁/c), with the atoms a root-mean-square 0.15 Å off, and the next is non-polar orthorhombic (Pbcn), at 0.32 Å.", "energies": {"about": "The film's energy over that of its crystal, for the area of its two faces, so it's their mean.", "surface_energy_J_per_m2": {"r²SCAN+rVV10": 2.263, "r²SCAN": 2.05, "PBEsol": 1.889, "LDA": 2.134, "one-shot HSE06": 2.014, "HSE06": 2.002, "spread_as_percent_of_the_main_value": 17}, "the_compound's_usual_phase": "monoclinic (P2₁/c)", "the_film's_energy_over_that_phase's_crystal_meV_per_cation": {"r²SCAN+rVV10": 827.7, "r²SCAN": 746.7, "PBEsol": 731.5, "LDA": 844.3, "one-shot HSE06": 718.2, "HSE06": 718.1}, "its_own_crystal's_part_of_that_meV_per_cation": {"r²SCAN+rVV10": 142.5, "r²SCAN": 125.9, "PBEsol": 159.5, "LDA": 198.1, "one-shot HSE06": 108.6, "HSE06": 112.1}}, "r²SCAN+rVV10_stress": {"about": "The film's stress beyond its crystal's, as the mean of its two faces. It's positive where a face would shrink, and x is along the cell's first axis.", "surface_stress_N_per_m": {"xx": 2.6, "yy": 8.61, "xy": -2.34}}, "levels_eV": {"the_top's_vacuum_over_the_bottom's": {"r²SCAN+rVV10": 0.0, "r²SCAN": 0.0, "PBEsol": 0.02, "LDA": 0.0, "HSE06": -0.03}, "about_the_edges": "Against the vacuum beside each face. The film's own edges are its last filled and first empty levels, wherever in the film they lie. The crystal's edges are those of the bulk, placed by the mean potential at the middle layers' cations, so they leave out surface states and confinement.", "the_film's_own_edges": {"r²SCAN+rVV10": {"top": {"ionisation_energy": 7.06, "electron_affinity": 3.3}, "bottom": {"ionisation_energy": 7.07, "electron_affinity": 3.31}, "gap": 3.76}, "one-shot HSE06": {"top": {"ionisation_energy": 7.83, "electron_affinity": 2.88}, "bottom": {"ionisation_energy": 7.84, "electron_affinity": 2.89}, "gap": 4.95}, "HSE06": {"top": {"ionisation_energy": 7.76, "electron_affinity": 2.96}, "bottom": {"ionisation_energy": 7.79, "electron_affinity": 2.99}, "gap": 4.8}}, "the_crystal's_edges": {"r²SCAN+rVV10": {"top": {"ionisation_energy": 7.89, "electron_affinity": 2.81}, "bottom": {"ionisation_energy": 7.9, "electron_affinity": 2.82}, "gap": 5.08}, "one-shot HSE06": {"top": {"ionisation_energy": 8.64, "electron_affinity": 2.3}, "bottom": {"ionisation_energy": 8.65, "electron_affinity": 2.31}, "gap": 6.34}, "HSE06": {"top": {"ionisation_energy": 8.64, "electron_affinity": 2.39}, "bottom": {"ionisation_energy": 8.67, "electron_affinity": 2.42}, "gap": 6.25}}}, "r²SCAN+rVV10_structure": {"about": "Coordinations are Hoppe's effective ones, with their weighted bond lengths. An anion's charge is Bader's, with its hydrogens'. A face's anions are those down to 1.2 Å under its outer layer of cations.", "space_group_within_0.05_A": "P1", "its_cut_leaves_two_like_faces": true, "the_crystal": {"coordination": 5.7, "bond_A": 2.096, "bader_charge_e": 2.69, "anions": ["8 O on 3 cations at 2.11 Å, -1.34 e"]}, "layers_of_cations_from_the_top": {"coordination": [4.8, 6.2, 5.5, 5.8, 6.3, 4.7], "bond_A": [2.066, 2.146, 2.103, 2.105, 2.149, 2.065], "bader_charge_e": [2.6, 2.66, 2.67, 2.69, 2.66, 2.57]}, "spacings_between_them_A": [2.722, 2.494, 2.516, 2.597, 2.23], "their_changes_from_the_crystal's_percent": [8.2, -0.8, 0.1, 3.3, -11.3], "each_face's_anions_and_any_foreign_ones_inside": {"top": ["2 O on 2 cations at 2.07 Å, -1.29 e", "2 O on 3 cations at 2.10 Å, -1.33 e"], "bottom": ["2 O on 2 cations at 1.97 Å, -1.20 e", "2 O on 3 cations at 2.22 Å, -1.39 e"]}, "cell_A": [[5.183, 0.0, 0.0], [0.0, 5.615, 0.0], [0.0, 0.0, 28.5]], "fractional_positions": {"O": "0.3832 0.1492 0.7539; 0.8931 0.6397 0.7489; 0.9078 0.1053 0.6993; 0.4203 0.6172 0.6944; 0.4714 0.0325 0.6625; 0.0046 0.4915 0.6535; 0.0979 0.0524 0.5959; 0.5530 0.4241 0.5916; 0.6042 0.9007 0.5835; 0.1087 0.5842 0.5695; 0.9492 0.3361 0.5048; 0.4691 0.5263 0.4968; 0.4607 0.0399 0.4952; 0.9598 0.8580 0.4906; 0.1171 0.0844 0.4180; 0.6165 0.8443 0.4169; 0.1028 0.5706 0.3993; 0.6050 0.3523 0.3984; 0.9826 0.9394 0.3316; 0.4821 0.9836 0.3314; 0.0074 0.4365 0.3132; 0.5076 0.4868 0.3125; 0.0597 0.0224 0.2463; 0.5600 0.9035 0.2461", "Zr": "0.6108 0.9068 0.7265; 0.1257 0.4031 0.7213; 0.7861 0.1927 0.6310; 0.3134 0.7326 0.6257; 0.2741 0.2586 0.5435; 0.7693 0.6676 0.5383; 0.7668 0.1550 0.4529; 0.2794 0.7636 0.4523; 0.2574 0.2634 0.3619; 0.7590 0.6566 0.3611; 0.7686 0.1361 0.2834; 0.2695 0.7886 0.2831"}}, "notes_on_the_results": {"doubts": ["ZrO2's free Pbcn crystal isn't quite a minimum in r²SCAN+rVV10. ", "Any faces with which it leaves its phase are passed over, so its faces needn't be those that it has at other thicknesses.", "No barrier towards the lower film was calculated, so this one may only rest on a shoulder on the way there."]}, "run_times": ["a crystal's r²SCAN+rVV10 relaxation in VASP, with steps from PET-MAD, 10 runs (12 to 24 atoms): 274 to 1,537 s each on 16 vCPUs (AMD EPYC, Intel Xeon).", "a search of the faces with the learned potential PET-MAD, 2 runs (36 atoms): 157 to 370 s each on 16 vCPUs (Intel Xeon).", "a film's r²SCAN+rVV10 relaxation in VASP, with steps from PET-MAD, 6 runs (36 atoms): 567 to 1,000 s each on 16 vCPUs (AMD EPYC, Intel Xeon).", "relaxations with the learned potential PET-MAD, 5 runs (36 atoms): 32 to 82 s each on 8 vCPUs (AMD EPYC, Intel Xeon).", "a film's single points in VASP, in r²SCAN+rVV10, r²SCAN, PBEsol and the LDA, with Bader's charges by critic2 (36 atoms): 607 s on 16 vCPUs (AMD EPYC).", "a film's one-shot HSE06 single point in VASP, after one in r²SCAN+rVV10 (36 atoms): 412 s on 16 vCPUs (Intel Xeon).", "a film's HSE06 single point in VASP, after one in r²SCAN+rVV10 (36 atoms): 1,801 s on 32 vCPUs (Intel Xeon).", "a crystal's single points in VASP, in r²SCAN+rVV10, r²SCAN, PBEsol and the LDA, with Bader's charges by critic2 (12 atoms): 203 s on 8 vCPUs (AMD EPYC).", "a crystal's one-shot HSE06 single point in VASP, after one in r²SCAN+rVV10, 3 runs (12 atoms): 144 to 199 s each on 8 vCPUs (AMD EPYC).", "a crystal's HSE06 single point in VASP, after one in r²SCAN+rVV10 (12 atoms): 661 s on 16 vCPUs (AMD EPYC).", "a crystal's single points in VASP, in r²SCAN+rVV10, r²SCAN, PBEsol and the LDA, with Bader's charges by critic2, 2 runs (12 atoms): 179 to 256 s each on 16 vCPUs (AMD EPYC).", "a crystal's HSE06 single point in VASP, after one in r²SCAN+rVV10, 2 runs (12 atoms): 838 to 1,148 s each on 32 vCPUs (AMD EPYC).", "a crystal's r²SCAN+rVV10 relaxation in VASP, with steps from PET-MAD, 2 runs (12 atoms): 330 to 446 s each on 8 vCPUs (Intel Xeon)."]}